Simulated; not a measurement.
{"formula": "TlCl", "space_group": "Pm-3m", "property": "the optical frequencies, with the atoms that move in each", "method": {"name": "lattice dynamics at Γ, starting from the crystal as relaxed in HSE06", "program": "our DFT code", "run_in": "HSE06", "as_run": ["Our DFT code calculated the vibrations at Γ by perturbation theory in HSE06, for the relaxed crystal."], "in_general": "The harmonic frequencies at the zone centre of the primitive cell are calculated in the ground state's own method and magnetic order, for a metal or an insulator. They leave out the longitudinal shift, anharmonicity and the rest of the zone, so they can't show that a crystal is stable. Against 15 or more crystals' measurements, r²SCAN's and HSE06's highest frequency was typically 2 or 3% off, more if soft. Our DFT code gives the force constants, or VASP the forces on displaced atoms, from which our own scripts take them. The scripts impose the crystal's symmetry and the acoustic sum rule, and find the modes."}, "notes": ["Our DFT code calculated the vibrations at Γ by perturbation theory in HSE06, for the relaxed crystal."], "values": {"lowest_optical_vibration_at_Γ_in_cm⁻¹": 22, "highest_vibration_at_Γ_without_the_longitudinal_shift_in_cm⁻¹": 22}, "structure": {"cell": {"a": 3.882}, "sites": [["Tl", "1a", 0, 0, 0], ["Cl", "1b", 0.5, 0.5, 0.5]], "relaxed_in": "HSE06", "starting_structure": "a measured one from the Crystallography Open Database"}, "notes_on_the_results": {"notes": ["Optical vibrations at Γ in cm⁻¹: 22 (×3). Its kinetic energy is 85% Cl and 15% Tl. In a polar crystal these are the transverse frequencies.", "Each element's frequency in cm⁻¹, if one of its atoms moved in every primitive cell, all in step, with the other atoms held, as a root mean square over sites and directions: Tl 8 and Cl 20. That leaves out the forces between an atom and its own copies, the nearest 3.9 Å away, so an atom that moved alone could be far faster. The root mean square of all the frequencies at Γ, with the three acoustic ones as zero, is 16 cm⁻¹."]}, "run_times": {"this_calculation": ["Our DFT code, HSE06 DFPT Γ-point phonons with their ground state (2 atoms, 256 k-points): 22 s on 16 vCPUs (Intel Xeon)."]}}